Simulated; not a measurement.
{"formula": "LiPO2F2", "space_group": "C2/c", "property": "relaxed structure and formation energy", "method": {"name": "r²SCAN", "program": "dft", "known_error": "On oxides and halides in our tests, it missed measured formation enthalpies by 0.07 eV per atom and volumes by 1% on average. Its competing phases and elements may have used any of our builds. Put on one zero, their energies agreed within 0.13 meV per atom in nine of ten, but about one magnetic run in fifty ended in another state."}, "notes": ["The hull is built from a list of measured and predicted phases of these elements, in the same method. Most of those were relaxed by a learned potential and then loosely by DFT, which in a few left the potential's cell as it was.", "A label such as Li1 counts that element's sites, in the structure's order.", "The formation energy is relative to bcc Li, black P (measured enthalpies usually start from red P or else from white P, which lies higher), O₂ molecules and F₂ molecules.", "The gap in r²SCAN is typically 20 to 30% too narrow, by our tests."], "values": {"formation_energy_eV_per_atom": -2.702, "energy_above_hull_meV_per_atom": 0, "cohesive_energy_eV_per_atom": 4.77, "band_gap_eV": 6.7, "gap_is_direct": false, "least_direct_gap_eV": 6.73, "density_g_per_cm3": 2.04, "volume_Å3_per_atom": 14.62, "magnetic_order": "none", "dimensions_of_bonding": 3, "is_polar": false, "nearest_neighbours_Å": {"P–O": 1.48, "P–F": 1.54, "Li–O": 1.91}, "neighbours": {"Li1 and Li2": "4 O at 1.91 to 1.96 Å [LiO₄, with angles of 91 to 131°]", "P1, P2 and P3": "2 O at 1.48 Å and 2 F at 1.54 to 1.55 Å", "O1, O2, O3 and O4": "1 P at 1.48 Å and 2 Li at 1.91 to 1.96 Å", "F1, F2, F3 and F4": "1 P at 1.54 to 1.55 Å"}, "shortest_distances_of_other_pairs_Å": {"Li–Li": 2.69}, "lowest_mixture_of_other_formulas": [{"formula": "LiPO3", "space_group": "P2/c", "share_of_atoms": 0.556, "formation_energy_eV_per_atom": -2.458}, {"formula": "LiPF6", "space_group": "R-3", "share_of_atoms": 0.444, "formation_energy_eV_per_atom": -2.961, "structure_is_from": "the Materials Project"}], "energy_above_that_mixture_meV_per_atom": -20}, "structure": {"cell": {"a": 9.255, "b": 19.455, "c": 8.141, "beta": 106.77}, "sites": [["Li", "8f", 0.068, 0.0625, 0.02], ["Li", "8f", 0.1849, 0.1876, -0.0111], ["P", "4e", 0, 0.1878, 0.25], ["P", "4e", 0, 0.6889, 0.25], ["P", "8f", 0.2431, 0.0632, 0.7524], ["O", "8f", 0.0609, 0.1499, 0.1264], ["O", "8f", 0.1272, 0.0265, 0.6161], ["O", "8f", 0.1229, 0.2733, 0.8747], ["O", "8f", 0.1956, 0.0999, 0.888], ["F", "8f", 0.0716, 0.3625, 0.6513], ["F", "8f", 0.121, 0.2392, 0.35], ["F", "8f", 0.1284, 0.4873, 0.163], ["F", "8f", 0.171, 0.3863, 0.332]], "relaxed_in": "r²SCAN", "before_relaxation": {"source": "a calculated one from the Materials Cloud three-dimensional crystals database, as copied in the data set Massive Atomic Diversity", "space_group": "C2/c", "cell": {"a": 9.753, "b": 19.498, "c": 8.192, "beta": 108.65}, "sites": [["Li", "8f", 0.0675, 0.0626, 0.0251], ["Li", "8f", 0.1855, 0.188, 0.0014], ["P", "4e", 0, 0.1879, 0.25], ["P", "4e", 0, 0.691, 0.25], ["P", "8f", 0.2332, 0.0635, 0.7621], ["O", "8f", 0.0658, 0.15, 0.1346], ["O", "8f", 0.1196, 0.0276, 0.6205], ["O", "8f", 0.1246, 0.2712, 0.8717], ["O", "8f", 0.1905, 0.0996, 0.8997], ["F", "8f", 0.0614, 0.361, 0.6452], ["F", "8f", 0.1143, 0.2399, 0.361], ["F", "8f", 0.1423, 0.4883, 0.1526], ["F", "8f", 0.1839, 0.3849, 0.3185]]}}, "notes_on_the_results": {"notes": ["DFT reaches this structure both by itself and after a learned potential has taken the relaxation's first steps. No distortion of lower symmetry was looked for, except any that an order of spins or orbitals brings, so the crystal may be unstable against one.", "Through its 4 O, each Li shares edges with 2 Li, and corners with 4 P. Through its 2 O and 2 F, each P shares corners with 4 Li.", "Another structure of this formula, one from our own calculations in space group P-1, lies 1 meV per atom below the crystal, which counts as a tie, and its volume is about 4% smaller.", "No moments survive from a start with parallel spins.", "The band gap is indirect, from a point near k = (0.22, 0.08, 0.2) to Γ. At their nearest, the two edges' k-points lie 0.25 Å⁻¹ apart. The least direct gap lies at Γ. Here k is in the reciprocal axes of the conventional cell."]}, "run_times": {"relaxation_and_ground_state": ["The learned potential PET-MAD, first guess at the structure, which DFT may not use (48 atoms): 37 s on 4 vCPUs (AMD EPYC).", "r²SCAN single point, 3 runs (48 atoms): from 15 s (60 k-points) to 21 s (20 k-points, spin-polarised) on 16 vCPUs (AMD EPYC), summing to 53 s.", "r²SCAN relaxation, 2 runs (48 atoms): 20 s (12 k-points, 8 steps) and 23 s (20 k-points, 6 steps) on 16 vCPUs (AMD EPYC).", "r²SCAN single point with band energies, 2 runs (48 atoms, 20 k-points): 14 s (bands at 15 k-points) and 23 s (bands at 45 k-points) on 16 vCPUs (AMD EPYC).", "Together these used 38 vCPU-minutes."]}}